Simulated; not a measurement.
{"formula": "MgMnO(PO4)", "space_group": "Cc", "property": "phonon spectrum", "method": {"name": "harmonic phonons by finite displacements in r²SCAN+U", "program": "The DFT code for the forces and phonopy 4.13 for the interpolation, with our own scripts for the force constants and sums", "known_error": "In our tests of r²SCAN on magnetic insulators, mostly with a U, the highest optical frequency at Γ, without any longitudinal shift, was typically 1% from the measured one and at worst 35% (17 crystals), and the entropy, which lacks the spins' part, up to 22% too low (4)."}, "notes": ["The force constants are from frozen waves at 6 distinct wavevectors, on a superlattice that is at least 10 Å across.", "The LO–TO splitting is from Born charges and ε∞ found by perturbation theory with PBEsol+U, on the crystal as relaxed in PBEsol+U, with a U of 3.9 eV on Mn, so the longitudinal modes and the highest frequency are less sure than the rest.", "The optical frequencies at Γ are without the shift of the longitudinal modes.", "The sums over the modes are given whether or not the crystal survives to each temperature, and leave out anharmonicity, thermal expansion and the spins' part.", "An instability between the calculated wavevectors could be missed, as could a weak one to a uniform strain.", "The Debye temperature is that of a Debye spectrum with the same mean frequency, and can lie far from the usual one, which rests on the sound waves.", "The dispersion's lines are in the reciprocal axes of the conventional cell, and run from Γ up to the wave that doubles the primitive cell. A point with * is interpolated, which is least sure for the lowest branches, and can make a real mode imaginary. At ζ = 0 the longitudinal modes have their shift for that direction.", "Wavevectors q are in the reciprocal axes of the conventional cell. After ≡ comes the shortest equivalent one.", "The remaining notes are on the crystal's structure and ground state.", "In our tests on oxides, the gap in r²SCAN with a U missed measured ones by 0.5 eV on average, and was about as often too wide as too narrow.", "r²SCAN+U can choose the wrong magnetic order, or give one to a crystal that really has none."], "structure": {"cell": {"a": 6.769, "b": 8.294, "c": 6.79, "beta": 113.69}, "sites": [["Mg", "4a", 0, 0.1823, 0], ["Mn", "4a", 0.0647, 0.4911, 0.7987], ["P", "4a", 0.0826, 0.1451, 0.5565], ["O", "4a", 0.0214, 0.2373, 0.7187], ["O", "4a", 0.0715, 0.4114, 0.0563], ["O", "4a", 0.1754, 0.2641, 0.4417], ["O", "4a", 0.2388, 0.0045, 0.668], ["O", "4a", 0.3898, 0.4501, 0.8932]], "relaxed_in": "r²SCAN+U (U = 1.7 eV on Mn)", "starting_structure": "a calculated one from the Materials Project"}, "values": {"has_imaginary_modes": false, "highest_frequency_cm-1": 1140, "optical_frequencies_at_gamma_cm-1": [97, 112, 117, 158, 180, 182, 196, 218, 226, 248, 252, 257, 265, 268, 287, 295, 305, 318, 327, 329, 351, 366, 401, 408, 457, 468, 513, 536, 554, 562, 566, 585, 615, 634, 638, 653, 708, 956, 974, 983, 985, 1012, 1037, 1058, 1096], "highest_longitudinal_frequency_at_gamma_cm-1": 1140, "frequencies_at_zone_boundary_cm-1": {"q = (1/2, 1/2, 1/2)": [67, 98, 112, 122, 138, 160, 174, 185, 197, 199, 212, 232, 237, 241, 253, 266, 285, 292, 296, 310, 318, 336, 340, 358, 397, 407, 416, 417, 479, 504, 539, 548, 561, 569, 585, 601, 644, 649, 710, 729, 965, 973, 980, 990, 1026, 1049, 1069, 1135], "q = (1/2, 1/2, 0)": [68, 95, 120, 134, 152, 155, 167, 181, 192, 200, 220, 222, 242, 248, 254, 257, 262, 270, 287, 306, 312, 331, 339, 376, 378, 402, 417, 462, 488, 505, 544, 549, 562, 566, 588, 626, 634, 643, 662, 714, 965, 971, 980, 998, 1030, 1062, 1067, 1136], "q = (0, 0, 1/2)": [81, 81, 96, 96, 125, 125, 153, 153, 195, 195, 222, 222, 245, 245, 261, 261, 289, 289, 300, 300, 321, 321, 358, 358, 389, 389, 428, 428, 486, 486, 554, 554, 569, 569, 581, 581, 644, 644, 730, 730, 965, 965, 990, 990, 1031, 1031, 1103, 1103], "q = (1, 0, 1/2) ≡ (0, 1, 1/2)": [94, 94, 154, 154, 166, 166, 182, 182, 200, 200, 218, 218, 239, 239, 272, 272, 284, 284, 314, 314, 324, 324, 342, 342, 395, 395, 417, 417, 503, 503, 549, 549, 566, 566, 580, 580, 646, 646, 710, 710, 965, 965, 980, 980, 1064, 1064, 1097, 1097], "q = (1, 0, 0) ≡ (0, 1, 0)": [114, 124, 133, 146, 155, 161, 178, 180, 192, 195, 199, 232, 240, 246, 262, 267, 283, 291, 293, 294, 321, 332, 348, 349, 363, 404, 405, 456, 495, 514, 538, 551, 561, 578, 580, 612, 641, 653, 657, 706, 964, 964, 975, 986, 1055, 1062, 1090, 1127]}, "dispersion_cm-1": {"(ζ, 0, 0)": {"ζ = 0": [0, 0, 0, 97, 113, 117, 159, 180, 189, 205, 218, 226, 248, 253, 257, 266, 278, 287, 295, 318, 319, 329, 337, 366, 400, 408, 425, 458, 468, 513, 538, 562, 564, 566, 585, 615, 634, 638, 653, 708, 956, 978, 983, 1011, 1037, 1053, 1090, 1096], "ζ = 1/2*": [89, 93, 126, 127, 148, 171, 174, 177, 187, 196, 205, 215, 230, 248, 250, 260, 273, 283, 304, 310, 319, 331, 345, 361, 382, 403, 416, 454, 477, 509, 544, 555, 559, 575, 579, 617, 639, 640, 661, 714, 960, 974, 985, 1004, 1032, 1058, 1097, 1103], "ζ = 1": [114, 124, 133, 146, 155, 161, 178, 180, 192, 195, 199, 232, 240, 246, 262, 267, 283, 291, 293, 294, 321, 332, 348, 349, 363, 404, 405, 456, 495, 514, 538, 551, 561, 578, 580, 612, 641, 653, 657, 706, 964, 964, 975, 986, 1055, 1062, 1090, 1127]}, "(0, ζ, 0)": {"ζ = 0": [0, 0, 0, 100, 112, 118, 158, 181, 182, 196, 220, 226, 249, 252, 265, 268, 272, 293, 301, 305, 324, 327, 347, 351, 366, 401, 408, 457, 490, 514, 536, 554, 566, 566, 586, 629, 638, 653, 669, 711, 956, 974, 983, 985, 1012, 1058, 1085, 1140], "ζ = 1/2*": [66, 91, 113, 128, 148, 158, 167, 184, 190, 202, 207, 220, 232, 243, 252, 266, 270, 291, 297, 302, 314, 322, 336, 359, 384, 398, 413, 469, 483, 510, 539, 550, 563, 574, 588, 618, 642, 647, 666, 708, 958, 971, 976, 989, 1038, 1063, 1079, 1136], "ζ = 1": [114, 124, 133, 146, 155, 161, 178, 180, 192, 195, 199, 232, 240, 246, 262, 267, 283, 291, 293, 294, 321, 332, 348, 349, 363, 404, 405, 456, 495, 514, 538, 551, 561, 578, 580, 612, 641, 653, 657, 706, 964, 964, 975, 986, 1055, 1062, 1090, 1127]}, "(0, 0, ζ)": {"ζ = 0": [0, 0, 0, 97, 112, 117, 158, 180, 186, 203, 218, 226, 248, 254, 257, 265, 287, 294, 295, 310, 318, 329, 337, 355, 367, 403, 408, 457, 468, 513, 542, 555, 562, 566, 585, 615, 634, 650, 708, 736, 956, 975, 983, 1003, 1015, 1037, 1096, 1104], "ζ = 1/4*": [52, 55, 91, 97, 109, 121, 150, 165, 187, 210, 210, 230, 244, 249, 259, 267, 280, 291, 300, 310, 319, 337, 337, 355, 376, 403, 409, 453, 466, 505, 546, 558, 560, 569, 582, 602, 638, 648, 717, 735, 958, 972, 986, 996, 1022, 1036, 1098, 1104], "ζ = 1/2": [81, 81, 96, 96, 125, 125, 153, 153, 195, 195, 222, 222, 245, 245, 261, 261, 289, 289, 300, 300, 321, 321, 358, 358, 389, 389, 428, 428, 486, 486, 554, 554, 569, 569, 581, 581, 644, 644, 730, 730, 965, 965, 990, 990, 1031, 1031, 1103, 1103]}}, "density_of_states": {"bin_width_cm-1": 100, "percent_of_modes": [3, 16, 19, 14, 8, 13, 7, 3, 0, 8, 6, 2]}, "mean_frequency_cm-1": 466, "mean_frequency_by_element_cm-1": {"Mg": 291, "Mn": 279, "P": 642, "O": 503}, "debye_temperature_of_the_mean_frequency_K": 893, "widest_gap_cm-1": 204, "branch_groups": [{"branches": 30, "range_cm-1": [0, 514], "kinetic_energy_percent": {"O": 56, "Mg": 18, "Mn": 18}}, {"branches": 10, "range_cm-1": [534, 752], "kinetic_energy_percent": {"O": 77, "P": 14}}, {"branches": 8, "range_cm-1": [956, 1140], "kinetic_energy_percent": {"O": 69, "P": 31}}], "zero_point_energy_meV_per_atom": 86.6, "vibrational_free_energy_meV_per_atom": {"50 K": 87, "100 K": 86, "200 K": 79, "298 K": 66, "600 K": -7, "1000 K": -155}, "vibrational_entropy_J_per_K_mol_atoms": {"50 K": 0.7, "100 K": 3.3, "200 K": 9.8, "298 K": 15.7, "600 K": 29.4, "1000 K": 41.1}, "isochoric_heat_capacity_J_per_K_mol_atoms": {"50 K": 1.8, "100 K": 6.2, "200 K": 12.8, "298 K": 16.8, "600 K": 21.9, "1000 K": 23.7}, "isochoric_specific_heat_at_298_K_J_per_g_K": 0.705, "mean_on_site_force_constant_N_per_m": {"Mg": 149, "Mn": 323, "P": 998, "O": 322}, "rms_displacement_along_one_axis_at_298_K_Å": {"Mg": 0.095, "Mn": 0.068, "P": 0.068, "O": 0.091}, "rms_displacement_along_one_axis_at_0_K_Å": {"Mg": 0.056, "Mn": 0.038, "P": 0.04, "O": 0.057}, "rms_displacement_by_axis_at_298_K_Å": {"Mg": {"a": 0.093, "b": 0.074, "c": 0.103}, "Mn": {"a": 0.065, "b": 0.074, "c": 0.061}, "P": {"a": 0.068, "b": 0.065, "c": 0.07}, "O": {"a": 0.089, "b": 0.086, "c": 0.092}}}, "ground_state": {"method": "r²SCAN+U", "program": "dft", "energy_above_hull_meV_per_atom": 46, "magnetic_order": "antiferromagnetic"}, "notes_on_the_results": {"notes": ["The zone's boundary is listed only where a wave doubles the cell. The softest mode there has 56% of its kinetic energy on O, 23% on Mg and 12% on Mn. O moves furthest.", "The forces are those of its calculated antiferromagnetic order at 0 K."]}, "run_times": {"this_property": ["r²SCAN+U single point, 217 runs (spin-polarised): from 31 s (32 atoms, 96 k-points) to 6.7 min (64 atoms, 48 k-points) on 16 vCPUs, summing to 6.7 h.", "PBEsol+U single point, 2 runs (32 atoms, 36 k-points, spin-polarised): 59 s each on 4 vCPUs (Intel Xeon).", "PBEsol+U single point (32 atoms, 120 k-points, spin-polarised): 20 s on 16 vCPUs (AMD EPYC).", "PBEsol+U search for the lowest filling of the orbitals (32 atoms, 8 k-points, spin-polarised, light settings): 24 s on 4 vCPUs (Intel Xeon).", "PBEsol+U relaxation (32 atoms, 36 k-points, spin-polarised, 7 steps): 20 s on 16 vCPUs (AMD EPYC).", "PBEsol+U single point with band energies, 2 runs (32 atoms, 120 k-points, spin-polarised): 51 s (bands at 25 k-points) and 1.9 min (bands at 70 k-points) on 16 vCPUs (Intel Xeon).", "PBEsol+U DFPT permittivity and Born charges with their ground state (32 atoms, 60 k-points, further k-points of its own for the field's response, spin-polarised): 2.5 min on 16 vCPUs (Intel Xeon).", "phonopy, phonon spectrum and thermal properties from given force constants (16 atoms): 5 s on 4 vCPUs (AMD EPYC).", "phonopy, phonon density of states from given force constants (16 atoms): 3 s on 4 vCPUs (AMD EPYC).", "phonopy, phonon dispersion from given force constants (16 atoms): 2 s on 4 vCPUs (AMD EPYC).", "Together these used 108 vCPU-hours."]}}